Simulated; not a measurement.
{"formula": "BaZnBi2", "space_group": "I4/mmm", "property": "pair of antisites", "of": {"defect": "Bi and Zn on each other's sites", "charge": 0}, "method": {"name": "r²SCAN+rVV10 supercell, relaxed in a fixed cell", "program": "dft", "known_error": "It wasn't checked against measurement; in our tests larger cells changed it by up to 0.52 eV, and may change it by more where the two atoms aren't neighbours or leave their sites."}, "notes": ["Two nearby atoms of unlike elements, from among Ba, Bi and Zn, were exchanged in a supercell of 48 atoms that repeats every 10.3 Å, and all atoms were relaxed in the fixed cell.", "An element's sites are numbered in the order in which the structure lists them.", "The values leave out spin–orbit coupling."], "structure": {"cell": {"a": 4.608, "c": 23.812}, "sites": [["Ba", "4e", 0, 0, 0.1196], ["Zn", "4d", 0, 0.5, 0.25], ["Bi", "4c", 0, 0.5, 0], ["Bi", "4e", 0, 0, 0.3197]], "relaxed_in": "r²SCAN+rVV10", "starting_structure": "a calculated one from the Materials Project"}, "values": {"energy_to_exchange_two_nearby_atoms_eV": 2.3}, "ground_state": {"method": "r²SCAN+rVV10", "program": "dft", "energy_above_hull_meV_per_atom": 1, "magnetic_order": "none"}, "notes_on_the_results": {"notes": ["The cheapest pair that stays exchanged is Bi2–Zn (2.84 Å), whose exchange takes 2.30 eV.", "The mean distance to the atoms that were nearest to each site goes from 2.84 to 2.57 Å with Zn on Bi2's site (1 Bi and 3 Zn, which end at 2.44 to 2.71 Å) and from 2.84 to 3.07 Å with Bi on Zn's site (1 Zn and 3 Bi, which end at 2.71 to 3.32 Å). Those atoms are each site's nearest before the swap, and needn't be so afterwards. The distances that shorten by 0.4 Å or more, to under 3.6 Å, are 1 Zn–Zn from 2.84 to 2.44 Å and 1 Zn–Zn from 3.26 to 2.82 Å. One Zn atom moves by 0.7 Å.", "The swap is set against the supercell relaxed without it, which lies 0.15 eV under the undistorted crystal. A learned potential (PET-OMat) gave DFT its first guesses. It finds the crystal itself ready to distort, as DFT does, so it didn't look for other minima, and one may be lower. Also relaxed: Bi1–Zn (5.95 Å), 0.16 eV higher; Ba–Bi1 (3.66 Å), 0.17 eV higher; Bi1–Zn (6.79 Å), 0.19 eV higher; Ba–Bi2 (3.56 Å), 0.94 eV higher; Ba–Zn (6.01 Å), 1.03 eV higher. Part of that comparison is only on the relaxation's coarser k-points. Ba–Zn (3.87 Å) doesn't count, since on relaxing one of the two atoms goes back to its own site. Ba–Zn (6.01 Å), which is much dearer, fails a check, so its own energy is unsure. One Zn lies 6.0 Å away, about as far as the supercell reaches, yet its bond to one Zn, which is 4.6 Å from the defect, goes from 3.25 to 2.99 Å. So the distortion may be that of the defect and its copies together, and a lone one's may differ."]}, "run_times": {"this_property": ["The learned potential PET-OMat, relaxations of a supercell with an antisite pair, 2 runs (48 atoms): 46 s (1 defect position) and 66 s (6 defect positions) on 16 vCPUs (AMD EPYC).", "r²SCAN+rVV10 relaxation in a fixed cell, 9 runs (48 atoms, 12 k-points): from 64 s (6 steps) to 3.5 min (25 steps) on 16 vCPUs (AMD EPYC), summing to 15 min.", "r²SCAN+rVV10 single point, 6 runs: from 19 s (8 atoms, 720 k-points) to 4.9 min (48 atoms, 120 k-points) on 16 vCPUs (AMD EPYC), summing to 20 min.", "r²SCAN+rVV10 single point (8 atoms, 72 k-points): 10 s on 4 vCPUs (AMD EPYC).", "Together these used 9.8 vCPU-hours.", "Its runs, timed or not, include those on the perfect crystal."]}}